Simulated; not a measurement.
{"formula": "LuNb6Cl18", "space_group": "R-3", "property": "vacancy", "of": {"defect": "Cl vacancy", "site": ["Cl", "18f", 0.0338, 0.2452, 0.9411], "charge": 0}, "method": {"name": "r²SCAN+rVV10 supercell, relaxed in a fixed cell", "program": "dft", "known_error": "In 25 pure metals the vacancy's energy was 0.3 eV from the measured one on average and up to 1.1 eV off, and five vacancies other than O's in compounds with a gap were 0.2 to 1.1 eV too low; no alloy or metallic compound was checked, and of magnetic compounds only two oxides, whose O vacancies were 0.3 and 0.9 eV too high."}, "notes": ["It is in a ferromagnetic supercell of 100 atoms that repeats every 13.6 Å.", "In the compound the chemical potential of Cl is at most its element's, and wherever it is lower, the vacancy costs less by as much.", "Only the neutral defect was calculated, though in a crystal with a gap a charged one may cost less.", "An element's sites are numbered in the order in which the structure lists them.", "The remaining notes are on the crystal's structure and ground state.", "r²SCAN+rVV10 can choose the wrong magnetic order, or give one to a crystal that really has none."], "caution": "Some of these results are doubtful; see the notes after them.", "structure": {"cell": {"a": 9.215, "c": 25.175}, "sites": [["Lu", "3a", 0, 0, 0], ["Nb", "18f", 0.0421, 0.202, 0.5479], ["Cl", "18f", 0.0338, 0.2452, 0.9411], ["Cl", "18f", 0.0484, 0.2341, 0.3892], ["Cl", "18f", 0.0533, 0.2462, 0.1674]], "relaxed_in": "r²SCAN+rVV10", "starting_structure": "a calculated one from the Materials Project"}, "values": {"formation_energy_with_its_atom_put_in_its_element_eV": 3.21, "the_same_with_no_atom_moved_eV": 3.76, "element_as": "Cl₂ molecules", "change_of_net_moment_muB": null}, "ground_state": {"method": "r²SCAN+rVV10", "program": "dft", "energy_above_hull_meV_per_atom": 0, "magnetic_order": "ferromagnetic", "kind_of_order_is_decided_in_this_method": false}, "notes_on_the_results": {"notes": ["Of the sites that DFT relaxed, the cheapest is Cl1.", "Relaxing moves the nearest atoms: 1 Lu by 0.42 Å outwards; 1 Nb by 0.12 Å outwards.", "The crystal's gap in r²SCAN+rVV10 is 0.23 eV, and the vacancy leaves 1.0 electrons in it, about 0.1 eV above the valence band, and 1.0 empty states in it, about 0.1 eV above the valence band.", "A learned potential (PET-OMat) gave DFT its first guesses, and found no other low minimum by pushing the atoms around this vacancy. From the undistorted crystal, DFT reached the same energy. Also relaxed: Cl2, 0.73 eV higher (its largest move is Cl's 0.22 Å); Cl3, 0.76 eV higher (its largest move is Cl's 0.25 Å).", "The net moment changed by −1.42 μB, which can't be trusted, since so small a cell shares the vacancy's electrons or holes between the two spins.", "The remaining notes are on the crystal's structure and ground state.", "In r²SCAN+rVV10, a gap as narrow as this crystal's is often half the real one, or less."]}, "run_times": {"this_property": ["The learned potential PET-OMat, relaxations of a supercell with a vacancy (99 atoms, 3 defect positions): 69 s on 16 vCPUs (AMD EPYC).", "r²SCAN+rVV10 relaxation in a fixed cell, 5 runs (4 k-points, spin-polarised): from 2.0 min (100 atoms, 5 steps) to 4.8 min (99 atoms, 8 steps) on 16 vCPUs (Intel Xeon), summing to 17 min.", "r²SCAN+rVV10 single point, 10 runs (spin-polarised): from 10 s (25 atoms, 16 k-points) to 16 min (99 atoms, 3×3×3 k-mesh) on 16 vCPUs (Intel Xeon), summing to 30 min.", "Together these used 13 vCPU-hours.", "Its runs, timed or not, include those on the perfect crystal, but not any shared ones behind its element's energy."]}}